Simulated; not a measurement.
{"series": "acac* + O* → CH3C(O)CHC(CH2)O* + OH* (acac is acetylacetonate, C5H7O2), on the clean faces of conductors", "what_changes": "the face", "about": "These values are gathered from the members' own records, and the series may have further members that aren't given here. A pair of members is compared in the methods that have both. The methods disagree on it if two put it in opposite orders, each by more than any stated margin, and it's otherwise too close to tell if one is within that margin. Signs are counted likewise. A percentage is null where the mean size is within the margin. Agreement between methods doesn't show that they're right.", "quantities": [{"quantity": "the reaction's energy, in eV", "methods_and_checks": ["Plane-wave PAW DFT. rev-vdW-DF2 made the structures and vibrations, from starts that learned potentials proposed, and r²SCAN+rVV10, optB88-vdW and RPBE are single points on those structures. optB88-vdW is close kin to rev-vdW-DF2, so their agreement shows little, and RPBE has no dispersion, so it binds large fragments too weakly. A star marks what is adsorbed. Each fragment is alone in its cell on a clean face, where a film that grows is crowded and rough. Energies are electronic, with no zero-point energy unless they say so. Against 9 binding energies of H, O and small molecules on Ru, Rh and Ir, derived from measurements, the mean absolute error was 0.33 eV (29% of the mean size) in rev-vdW-DF2, 0.49 (43%) in r²SCAN+rVV10, 0.33 (29%) in optB88-vdW and 0.29 (25%) in RPBE. In rev-vdW-DF2, all of them were too strong. RPBE's error is mostly that of NH₃ and two alkanes, which it binds too weakly or not at all. In rev-vdW-DF2, 7 differences between them of over 0.2 eV (0.61 on average) were 25% off, and 100% had the right sign. So rev-vdW-DF2 missed our pass mark (0.2 eV and 25%, with differences under 50% off and 85% right in sign). Trends between faces are barely tested. No measured case had a halogen, a precursor or a large ligand, or was on Mo or a compound."], "members": [{"member": "Co(0001)", "rev-vdW-DF2": 0.19, "r²SCAN+rVV10": 0.07, "optB88-vdW": 0.29, "RPBE": 0.4}, {"member": "Cu(111)", "rev-vdW-DF2": -0.13, "r²SCAN+rVV10": -0.33, "optB88-vdW": -0.01, "RPBE": 0.37}, {"member": "Ir(100)", "rev-vdW-DF2": -0.58, "r²SCAN+rVV10": -0.8, "optB88-vdW": -0.51, "RPBE": -0.23}, {"member": "Mo(111)", "rev-vdW-DF2": 0.25, "r²SCAN+rVV10": 0.14, "optB88-vdW": 0.22, "RPBE": 0.14}, {"member": "Mo(321)", "rev-vdW-DF2": 0.14, "r²SCAN+rVV10": 0.08, "optB88-vdW": 0.2, "RPBE": 0.19}, {"member": "Ni(111)", "rev-vdW-DF2": 0.17, "r²SCAN+rVV10": -0.08, "optB88-vdW": 0.19, "RPBE": 0.23}, {"member": "Pt(111)", "rev-vdW-DF2": -0.23, "r²SCAN+rVV10": -0.3, "optB88-vdW": -0.21, "RPBE": -0.21}, {"member": "Rh(100)", "rev-vdW-DF2": -0.46, "r²SCAN+rVV10": -0.58, "optB88-vdW": -0.43, "RPBE": -0.2}, {"member": "Rh(111)", "rev-vdW-DF2": 0.0, "r²SCAN+rVV10": -0.12, "optB88-vdW": 0.01, "RPBE": 0.04}, {"member": "Rh(211)", "rev-vdW-DF2": -0.33, "r²SCAN+rVV10": -0.44, "optB88-vdW": -0.28, "RPBE": -0.1}, {"member": "Ru(0001)", "rev-vdW-DF2": 0.19, "r²SCAN+rVV10": 0.09, "optB88-vdW": 0.24, "RPBE": 0.25}, {"member": "Ru(10-11)", "rev-vdW-DF2": 0.03, "r²SCAN+rVV10": -0.03, "optB88-vdW": 0.0, "RPBE": 0.08}, {"member": "Ru(10-15)", "rev-vdW-DF2": 0.08, "r²SCAN+rVV10": 0.0, "optB88-vdW": 0.11, "RPBE": 0.47}], "agreement": {"margin": 0.05, "all methods but RPBE": {"on_each_member's_sign": {"agree": 8, "disagree": 1, "too_close_to_tell": 4}, "on_each_pair's_order": {"agree": 60, "disagree": 2, "too_close_to_tell": 16}}, "all methods": {"on_each_member's_sign": {"agree": 8, "disagree": 2, "too_close_to_tell": 3}, "on_each_pair's_order": {"agree": 47, "disagree": 15, "too_close_to_tell": 16}}, "r²SCAN+rVV10 against rev-vdW-DF2": {"on_each_member's_sign": {"agree": 9, "disagree": 1, "too_close_to_tell": 3}, "on_each_pair's_order": {"agree": 65, "disagree": 1, "too_close_to_tell": 12}, "mean_difference": -0.125, "mean_absolute_difference_as_percent_of_the_mean_size": 58.3, "mean_absolute_difference_in_changes_between_members_as_percent_of_their_mean_size": 21.7}, "optB88-vdW against rev-vdW-DF2": {"on_each_member's_sign": {"agree": 10, "disagree": 0, "too_close_to_tell": 3}, "on_each_pair's_order": {"agree": 64, "disagree": 1, "too_close_to_tell": 13}, "mean_difference": 0.0385, "mean_absolute_difference_as_percent_of_the_mean_size": 22.3, "mean_absolute_difference_in_changes_between_members_as_percent_of_their_mean_size": 16.4}, "RPBE against rev-vdW-DF2": {"on_each_member's_sign": {"agree": 10, "disagree": 1, "too_close_to_tell": 2}, "on_each_pair's_order": {"agree": 50, "disagree": 15, "too_close_to_tell": 13}, "mean_difference": 0.162, "mean_absolute_difference_as_percent_of_the_mean_size": 83.8, "mean_absolute_difference_in_changes_between_members_as_percent_of_their_mean_size": 65.0}}}, {"quantity": "the barrier, as the rise from the reactants to the highest of them, the top and the products, in eV", "methods_and_checks": ["Plane-wave PAW DFT. rev-vdW-DF2 made the structures and vibrations, from starts that learned potentials proposed, and r²SCAN+rVV10, optB88-vdW and RPBE are single points on those structures. optB88-vdW is close kin to rev-vdW-DF2, so their agreement shows little, and RPBE has no dispersion, so it binds large fragments too weakly. A star marks what is adsorbed. Each fragment is alone in its cell on a clean face, where a film that grows is crowded and rough. Energies are electronic, with no zero-point energy unless they say so. Against 15 barriers of small molecules on Ru, Rh, Ir and NiAl, derived from measurements (three are those of functionals that match molecular beams, one of them RPBE), the mean absolute error was 0.41 eV (46% of the mean size) in rev-vdW-DF2, 0.50 (55%) in r²SCAN+rVV10, 0.35 (39%) in optB88-vdW and 0.16 (18%) in RPBE. On average rev-vdW-DF2 put the 7 from the gas 0.56 eV (77%) too low, the 5 splittings on the surface 0.29 eV (31%) too low and the 3 recombinations 0.28 eV (22%) too high. In rev-vdW-DF2, 29 differences between them of over 0.2 eV (0.87 on average) were 58% off, and 86% had the right sign. So rev-vdW-DF2 missed our pass mark (0.2 eV and 25%, with differences under 50% off and 85% right in sign). RPBE met it. Trends between faces are barely tested. No measured case had a halogen, a precursor or a large ligand, or was on Mo or a silicide."], "members": [{"member": "Co(0001)", "rev-vdW-DF2": 1.08, "r²SCAN+rVV10": 1.05, "optB88-vdW": 1.1, "RPBE": 1.11}, {"member": "Cu(111)", "note": "The minimum just before the top, with the reactants side by side, lies 0.11 eV below them apart, so the barrier from there is that much higher.", "rev-vdW-DF2": 0.46, "r²SCAN+rVV10": 0.42, "optB88-vdW": 0.51, "RPBE": 0.72}, {"member": "Ir(100)", "rev-vdW-DF2": 0.87, "r²SCAN+rVV10": 0.94, "optB88-vdW": 0.86, "RPBE": 0.92}, {"member": "Mo(111)", "rev-vdW-DF2": 0.78, "r²SCAN+rVV10": 0.81, "optB88-vdW": 0.84, "RPBE": 0.84}, {"member": "Mo(321)", "rev-vdW-DF2": 1.26, "r²SCAN+rVV10": 1.33, "optB88-vdW": 1.14, "RPBE": 1.04}, {"member": "Ni(111)", "note": "In DFT a rough band between a minimum of the reactants and one of the products showed no saddle above both, so the top is the highest minimum on it.", "rev-vdW-DF2": 0.99, "r²SCAN+rVV10": 0.99, "optB88-vdW": 0.96, "RPBE": 0.95}, {"member": "Pt(111)", "rev-vdW-DF2": 0.92, "r²SCAN+rVV10": 0.97, "optB88-vdW": 0.91, "RPBE": 0.9}, {"member": "Rh(100)", "rev-vdW-DF2": 0.86, "r²SCAN+rVV10": 0.91, "optB88-vdW": 0.87, "RPBE": 0.94}, {"member": "Rh(111)", "rev-vdW-DF2": 1.11, "r²SCAN+rVV10": 1.1, "optB88-vdW": 1.17, "RPBE": 1.17}, {"member": "Rh(211)", "rev-vdW-DF2": 0.9, "r²SCAN+rVV10": 0.91, "optB88-vdW": 0.94, "RPBE": 1.2}, {"member": "Ru(0001)", "rev-vdW-DF2": 1.3, "r²SCAN+rVV10": 1.3, "optB88-vdW": 1.4, "RPBE": 1.36}, {"member": "Ru(10-11)", "rev-vdW-DF2": 1.13, "r²SCAN+rVV10": 1.2, "optB88-vdW": 1.15, "RPBE": 1.19}, {"member": "Ru(10-15)", "rev-vdW-DF2": 1.38, "r²SCAN+rVV10": 1.46, "optB88-vdW": 1.4, "RPBE": 1.5}], "agreement": {"margin": 0.05, "all methods but RPBE": {"on_each_member's_sign": {"agree": 13, "disagree": 0}, "on_each_pair's_order": {"agree": 59, "disagree": 0, "too_close_to_tell": 19}}, "all methods": {"on_each_member's_sign": {"agree": 13, "disagree": 0}, "on_each_pair's_order": {"agree": 54, "disagree": 7, "too_close_to_tell": 17}}, "r²SCAN+rVV10 against rev-vdW-DF2": {"on_each_member's_sign": {"agree": 13, "disagree": 0}, "on_each_pair's_order": {"agree": 67, "disagree": 0, "too_close_to_tell": 11}, "mean_difference": 0.0269, "mean_absolute_difference_as_percent_of_the_mean_size": 3.9, "mean_absolute_difference_in_changes_between_members_as_percent_of_their_mean_size": 17.1}, "optB88-vdW against rev-vdW-DF2": {"on_each_member's_sign": {"agree": 13, "disagree": 0}, "on_each_pair's_order": {"agree": 60, "disagree": 0, "too_close_to_tell": 18}, "mean_difference": 0.0162, "mean_absolute_difference_as_percent_of_the_mean_size": 4.2, "mean_absolute_difference_in_changes_between_members_as_percent_of_their_mean_size": 20.7}, "RPBE against rev-vdW-DF2": {"on_each_member's_sign": {"agree": 13, "disagree": 0}, "on_each_pair's_order": {"agree": 57, "disagree": 6, "too_close_to_tell": 15}, "mean_difference": 0.0615, "mean_absolute_difference_as_percent_of_the_mean_size": 10.4, "mean_absolute_difference_in_changes_between_members_as_percent_of_their_mean_size": 48.3}}}]}